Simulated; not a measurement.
{"formula": "AuI3", "space_group": "P-1", "property": "effective masses", "method": {"name": "r²SCAN+rVV10 without spin–orbit coupling or phonons, as the bare bands' conductivity masses, averaged over each edge's carriers at 300 K", "program": "The DFT code and BoltzTraP2 26.3.1", "known_error": "We have no test on crystals of molecules, whose masses depend strongly on the functional, and whose real carriers often hop as small polarons."}, "notes": ["A carrier's mass is the harmonic mean over directions.", "The distance to the next band is the least at one k-point, among the states within 0.1 eV of the edge.", "Values are capped at 50 mₑ. A heavier mass is only rough, and the interpolation's noise can make it far too light.", "Coordinates of k are in the reciprocal axes of the conventional cell.", "The remaining notes are on the crystal's structure and ground state.", "Another structure of this formula may hold other molecules, as an isomer does, and then isn't a form of the same compound."], "caution": "Some of these results are doubtful; see the notes after them.", "structure": {"cell": {"a": 6.818, "b": 6.986, "c": 7.061, "alpha": 69.49, "beta": 79.16, "gamma": 73.05}, "sites": [["Au", "2i", 0.0092, 0.1636, 0.1722], ["I", "2i", 0.2368, 0.5138, 0.7247], ["I", "2i", 0.2508, 0.8275, 0.0764], ["I", "2i", 0.2832, 0.1475, 0.4008]], "relaxed_in": "r²SCAN+rVV10", "starting_structure": "a calculated one from the Open Quantum Materials Database"}, "values": {"electron_mass_mₑ": 0.51, "electron_masses_by_direction_mₑ": {"at 12° from [101]": 0.27, "at 4° from [1−10]": 0.45, "at 13° from [11−1]": "over 50"}, "electron_density_of_states_mass_mₑ": 2.2, "effective_density_of_conduction_states_at_300_K_per_cm3": 8.1e+19, "conduction_bottom_at": "zone-boundary point k = (0.5, 0.5, 0)", "distance_to_the_next_conduction_band_eV": 0.54, "hole_mass_mₑ": 0.45, "hole_masses_by_direction_mₑ": {"at 23° from [1−11]": 0.18, "at 19° from [1−1−1]": 0.92, "at 13° from [11−1]": "over 50"}, "hole_density_of_states_mass_mₑ": 2.2, "effective_density_of_valence_states_at_300_K_per_cm3": 8.4e+19, "valence_top_at": "zone-boundary point k = (0.5, 0, 0)", "distance_to_the_next_valence_band_eV": 0.23}, "ground_state": {"method": "r²SCAN+rVV10", "program": "dft", "energy_above_hull_meV_per_atom": 7, "magnetic_order": "none"}, "notes_on_the_results": {"notes": ["Electrons, whose edge lies at the zone-boundary point k = (0.5, 0.5, 0): 0.27 mₑ at 12° from [101], 0.45 at 4° from [1−10] and 58 at 13° from [11−1], with a harmonic mean of 0.51. Their density-of-states mass, with all bands and valleys, is 2.18 mₑ. At the edge's own wavevector, the next band lies 0.70 eV higher. Among the states within 0.1 eV of the edge, that vertical distance falls to about 0.54 eV.", "Holes, whose edge lies at the zone-boundary point k = (0.5, 0, 0): 0.18 mₑ at 23° from [1−11], 0.92 at 19° from [1−1−1] and 57 at 13° from [11−1], with a harmonic mean of 0.45. Their density-of-states mass, with all bands and valleys, is 2.23 mₑ. At the edge's own wavevector, the next band lies 0.32 eV lower. Among the states within 0.1 eV of the edge, that vertical distance falls to about 0.23 eV.", "The gap of these bands, 0.35 eV, is well under HSE06's with spin–orbit coupling, 0.68, so a light band's mass is probably too light.", "The remaining notes are on the crystal's structure and ground state.", "The crystal lies 7 meV per atom above another structure of this formula, one built by analogy with a form of AuBr₃, in space group P2_1/c.", "In r²SCAN+rVV10, a gap as narrow as this crystal's is often half the real one, or less."]}, "run_times": {"this_property": ["r²SCAN+rVV10 single point with band energies, 5 runs (8 atoms, 80 k-points): from 20 s (bands at 320 k-points) to 30 s (bands at 287 k-points) on 16 vCPUs, summing to 2.0 min.", "BoltzTraP2, band interpolation and Boltzmann transport (8 atoms, 5 bands, 598 irreducible k-points): 8 s on 4 vCPUs (AMD EPYC).", "Together these used 32 vCPU-minutes."]}}